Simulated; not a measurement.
{"fragment": "COOH", "formula": "CHO2", "covered_by": "(Cp)*, 3 in the cell, or 1.9 a nm²", "abbreviations": {"Cp": "cyclopentadienyl, C5H5"}, "face": "Rh(111)", "about": "Part of a network of reactions for the thermal atomic layer deposition of Rh on itself. The slab was cut from the crystal at rev-vdW-DF2's lattice (a = 3.811 Å), and is 6.6 Å thick, with its lowest 50% of atoms held. In rev-vdW-DF2's tests of this slab with Cl, CO and an adatom, a finer k-mesh than the energies' moved an energy of adsorption by up to 0.01 eV (0.6%), a wider cell (where the site was the same) by 0.04 eV (2.1%), and more held layers by 0.06 eV (3.0%), where the percentages are of those energies' mean size. The clean slab has no moment in rev-vdW-DF2, but r²SCAN+rVV10 has a magnetic state that is 3 meV an atom lower, which isn't used.", "method": "Plane-wave PAW DFT in our DFT code. rev-vdW-DF2 made the structures and vibrations, from starts that learned potentials proposed, and r²SCAN+rVV10, optB88-vdW and RPBE are single points on those structures. optB88-vdW is close kin to rev-vdW-DF2, so their agreement shows little. RPBE has no dispersion, so it binds large fragments too weakly, to the slab and to each other. A star marks what is adsorbed. Energies are electronic, with no zero-point energy unless they say so. PET-MAD ran with D3 dispersion. The slab is Rh100, with its lowest 50 atoms held, in a cell of 1.57 nm² by 22.5 Å, with a dipole correction. Its k-mesh is 2×2 shifted for structures and 3×3 for energies, which are extrapolated from a Gaussian smearing of 0.2 eV. Each energy had a search for lower electronic states. rev-vdW-DF2's also tested for a magnet, and the other methods have spin only where it found one. In a bond or a structure the slab's atoms are marked (s) and the layer's (l), and z is from the slab's highest atom under the layer alone. Atoms count as bonded within 1.22 times the sum of their covalent radii plus 0.1 Å, and hollows of different stacking aren't told apart. Wavenumbers are with the slab held still, so by the reduced mass the stretch of a bond to one of its atoms is too low, by up to about half where that atom is much the lighter. The layer is held still too, so the stretch of a heavy atom's bond to one of its light atoms can be several times too low. The layer's copies are spectators, and whatever the equation names is added to them. Every structure has that same count, which stay whole on the slab but are arranged anew, and its energy is taken against the layer alone, as its own search arranged it, which needn't be the lowest way. What is added can squeeze the spectators into the rest of a small cell, which can cost more than on a wide face at this coverage. Only a metal atom that is added, bare or in a complex, may bond to spectators, and not if one of its ligands is their like. Any other bond to one counts as another species, and so as another step. Whether such a layer would form, or last at a process's temperature, isn't tested here.", "the_layer_alone_in_rev-vdW-DF2": {"copies_by_their_bonds": {"C to 1 Rh (×5)": 3}}, "known_errors": ["Against 9 binding energies of H, O and small molecules on Ru, Rh and Ir, derived from measurements, the mean absolute error was 0.33 eV (29% of the mean size) in rev-vdW-DF2, 0.49 (43%) in r²SCAN+rVV10, 0.33 (29%) in optB88-vdW and 0.29 (25%) in RPBE. In rev-vdW-DF2, all of them were too strong. RPBE's error is mostly that of NH₃ and two alkanes, which it binds too weakly or not at all. In rev-vdW-DF2, 7 differences between them of over 0.2 eV (0.61 on average) were 25% off, and 100% had the right sign. So rev-vdW-DF2 missed our pass mark (0.2 eV and 25%, with differences under 50% off and 85% right in sign). Trends between faces are barely tested. No measured case had a halogen, a precursor or a large ligand, or was on Mo or a compound.", "That check is of clean faces. Among spectators only two values were checked, water's binding among O on Ru and CO's barrier to burning among O on Rh (with 0.44 of a layer, against the measured 0.5), and the mean absolute error was 0.18 eV (20% of the mean size) in rev-vdW-DF2, 0.33 (37%) in r²SCAN+rVV10, 0.18 (21%) in optB88-vdW and 0.27 (30%) in RPBE. These are too few for a pass.", "A lower arrangement may exist. A fragment that is no step's reactant has seldom had such a start.", "Of 161 random states and tops on covered faces, a search twice as long from another seed found one lower by over 0.1 eV for 29 (18%), by 1.12 eV at most, and only a higher one for 25. It found one for 1 of the 2 that had none.", "In 14 random cases with no spin in the narrower cells, VASP's r²SCAN+rVV10 gave the saddles' heights over their two ends within 0.008 eV of this program's on average (1.0% of their mean size), and 0.04 eV at worst."], "search": "The learned potential PET-MAD relaxed 73 starts, and then 32 changes to the lowest. Some were set aside, as it bonded to a spectator (5 starts); a spectator broke up (1 start). Another learned potential relaxed the lowest again. DFT relaxed 4 of the proposed structures.", "reaction": "2 H2O(g) + CH4(g) → COOH* + 3.5 H2(g)", "its_energy_eV": {"covered": {"rev-vdW-DF2": 1.07, "r²SCAN+rVV10": 1.1, "optB88-vdW": 0.99, "RPBE": 2.19, "range": "1.20 eV, 90% of their mean size (0.11 eV without RPBE)", "signs": "agree"}, "clean": {"rev-vdW-DF2": 1.16, "r²SCAN+rVV10": 1.21, "optB88-vdW": 1.09, "RPBE": 2.01}}, "rise_from_the_clean_face_eV": {"rev-vdW-DF2": -0.09, "r²SCAN+rVV10": -0.11, "optB88-vdW": -0.1, "RPBE": 0.18, "range": "0.29 eV, 242% of their mean size (0.02 eV without RPBE)", "signs": "differ, but only by RPBE's"}, "in_rev-vdW-DF2": {"bonded": "O to 1 Rh; C to 1 Rh", "bonded_on_the_clean_face": "O to 1 Rh; C to 1 Rh", "bonds_to_the_slab_Å": {"O1–Rh(s)": [2.21], "C2–Rh(s)": [1.96]}, "own_bonds_Å": {"O1–C2": 1.26, "C2–O3": 1.35, "O3–H4": 0.98}, "bader_charge_e": -0.34, "bader_charges_e": {"O1": -1.1, "C2": 1.28, "O3": -1.08, "H4": 0.56}, "work_function_eV": {"the_layer_alone": 4.02, "with_it": 4.24}, "wavenumbers_cm-1": "52 129 131 263 329 488 586 687 1099 1219 1456 3502", "to_the_nearest_spectators_Å": ["O1–H(l) 2.44", "O1–H(l) 2.77", "H4–H(l) 2.80"], "structure_Å": "O1 0.00 0.00 1.98; C2 -0.54 -1.12 1.77; O3 -0.83 -1.86 2.86; H4 -1.18 -2.71 2.51; Rh(s) 0.38 0.58 -0.12; Rh(s) -0.94 -1.74 -0.04; H(l) 1.79 1.59 2.42; H(l) -0.68 2.64 2.48; H(l) -3.91 -3.33 2.45"}, "notes": ["Some of the clean face's values are from a cell of another width."], "run_times": ["a search for a fragment's layers with the learned potential PET-MAD (160 atoms): 1,438 s on 16 vCPUs (AMD EPYC).", "anneals by molecular dynamics, and relaxations with a learned potential, and not DFT (130 atoms): 100 s on one shared H100.", "relaxations with a learned potential, and not DFT, 2 runs (130 to 134 atoms): 1 to 3 s each on one shared H100.", "rev-vdW-DF2 relaxation of a slab in our DFT code, 8 runs (130 to 134 atoms): 118 to 539 s each on 16 vCPUs (AMD EPYC, Intel Xeon).", "rev-vdW-DF2 single point on a slab in our DFT code, with a search for lower electronic states, 5 runs (130 to 134 atoms): 82 to 2,559 s each on 16 vCPUs (AMD EPYC, Intel Xeon).", "a search for a fragment's poses with the learned potential PET-MAD (104 atoms): 664 s on 16 vCPUs (AMD EPYC).", "a search for a fragment's poses among spectators with the learned potential PET-MAD (134 atoms): 633 s on 16 vCPUs (AMD EPYC).", "r²SCAN+rVV10 single point on a slab in our DFT code, with a search for lower electronic states, 2 runs (130 to 134 atoms): 442 to 580 s each on 16 vCPUs (AMD EPYC, Intel Xeon).", "optB88-vdW single point on a slab in our DFT code, with a search for lower electronic states, 2 runs (130 to 134 atoms): 113 to 140 s each on 16 vCPUs (AMD EPYC).", "RPBE single point on a slab in our DFT code, with a search for lower electronic states, 2 runs (130 to 134 atoms): 110 to 123 s each on 16 vCPUs (AMD EPYC, Intel Xeon).", "rev-vdW-DF2 force constants of an adsorbate by finite differences in our DFT code (134 atoms): 2,428 s on 16 vCPUs (Intel Xeon)."]}